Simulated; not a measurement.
{"formula": "AuInS", "space_group": "P2_1/c", "property": "point defect", "of": {"defect": "S on In's site"}, "method": {"name": "r²SCAN supercell at one k-point, searched from several starting structures in PBEsol, corrected for its size, and set against HSE06's band edges", "program": "VASP 6.6.1, with our DFT code for the band edges and the permittivity, and pydefect 0.10.1 for the correction"}, "notes": ["Charges from +3 to −3 were calculated, in a supercell of 48 atoms whose images lie 9.9 Å apart. There, at one mean-value k-point, away from Γ, VASP relaxed 30 defect structures with PBEsol, and then, with r²SCAN, the best at each charge that the defect held. A relaxation stops, often at its first step in the second functional, once it is predicted to gain under 4 meV more in the first or 8 meV in the second, and that gain is counted. One that runs out of steps may have up to 50 meV left. The size correction (after Kumagai and Oba) uses a static permittivity of 12 to 25 by axis.", "The remaining notes are on the crystal's structure and ground state.", "The gap in r²SCAN is typically 20 to 30% too narrow, by our tests."], "caution": "Some of these results are doubtful; see the notes after them.", "structure": {"cell": {"a": 6.608, "b": 6.419, "c": 7.206, "beta": 114.58}, "sites": [["Au", "4e", 0.2342, 0.2417, 0.2561], ["In", "4e", 0.3674, 0.6139, 0.1963], ["S", "4e", 0.1397, 0.6263, 0.8017]], "relaxed_in": "r²SCAN", "starting_structure": "a calculated one from the Alexandria database"}, "values": {"host_band_gap_eV": 1.39, "stable_charges": [1, 0, -1], "transition_levels": [{"charges": "+1/0", "above_valence_band_eV": 0.7, "below_conduction_band_eV": 0.69}, {"charges": "0/-1", "above_valence_band_eV": 0.76, "below_conduction_band_eV": 0.62}], "formation_energy_with_fermi_level_at_valence_band_top_eV": {"+3": 2.67, "+2": 2.47, "+1": 2.34, "0": 3.03, "-1": 3.79, "-2": 5.32, "-3": 6.59}, "formation_energy_with_fermi_level_in_mid_gap_eV": 3.03, "growth_for_these_energies": {"favours_the_defect": "most", "chemical_potentials_from_elements_at_0_K_eV": {"S": -0.91, "In": -0.56}, "in_equilibrium_with": ["the phases into which the crystal would decompose, in its place", "solid AuIn from our own calculations", "solid Au₁₀In₃ from the Materials Project", "solid In₂S₃ from the Materials Project"]}, "unpaired_electrons": {"+1": 0, "0": 1, "-1": 0}, "capture_of_a_carrier": {"charge_before": 0, "captures": "hole", "zero_phonon_line_eV": 0.7, "relaxation_energy_eV": 0.39, "mean_phonon_energy_meV": 8, "huang_rhys_factor": 46.8, "classical_barrier_to_nonradiative_capture_eV": 0.06, "emission_peak_if_radiative_eV": null, "emission_width_at_300_K_eV": null}}, "ground_state": {"method": "r²SCAN", "program": "our DFT code", "energy_above_hull_meV_per_atom": 42, "magnetic_order": "none"}, "notes_on_the_results": {"notes": ["Aligned by the mean electrostatic potential, HSE06's valence-band top lies 0.21 eV below r²SCAN's, and its conduction-band bottom 0.05 eV above r²SCAN's, whose gap is 1.13 eV with the supercell's settings. These values leave out spin–orbit coupling, which hardly changes the ground state's gap. Unless it is said below, a deep level stays put while those edges move, so its depth changes by that edge's shift.", "At a charge of +1, it has 1 S at 2.18 Å and 2 Au at 2.41 to 2.45 Å, where In had 2 S at 2.56 to 2.61 Å and 2 Au at 2.64 Å (of which 1 S is now 3.64 Å away), and lies 0.8 Å off the site. At a charge of 0, with one unpaired electron and 65% of the atoms' spin on two S, it has 2 Au at 2.37 Å, where In had 2 S at 2.56 to 2.61 Å and 2 Au at 2.64 Å (of which 2 S are now 2.89 to 3.70 Å away), and lies 1.1 Å off the site. At a charge of −1, it has 2 Au at 2.37 to 2.40 Å and 1 In at 2.81 Å, where In had 2 S at 2.56 to 2.61 Å and 2 Au at 2.64 Å (of which 2 S are now 3.33 to 3.95 Å away), and lies 1.4 Å off the site.", "At a charge of −3 it or the atoms near it can rearrange, but the best such structure that was found misses being stable by 0.02 eV where it comes nearest: it has 1 Au at 2.31 Å and 2 In at 2.55 to 2.75 Å, where In had 2 S at 2.56 to 2.61 Å and 2 Au at 2.64 Å (of which 1 Au is now 3.13 Å away and 2 S are now 3.36 to 4.26 Å away), and lies 1.5 Å off the site.", "These energies put the crystal 42 meV per atom above its competing phases of other formulas, so it is taken as level with them, which narrows the chemical potentials' range or fixes them.", "At a charge of 0 the defect can capture a hole from the valence-band top, which frees 0.70 eV. The atoms then move, by 6.3 amu^½ Å in mass-weighted distance, and give 0.39 eV to phonons, so the emission peaks at 0.31 eV. By the forces that set off that motion, the phonons' mean energy is 8 meV, and so the Huang–Rhys factor is 47. That makes the band 0.13 eV wide at half its height in the cold, and 0.33 eV at 300 K. The two states' parabolas cross 0.06 eV up, which is the classical barrier to capture without light. Any error in HSE06's gap passes into these energies. Stiff modes rule the phonons' mean energy, so the Huang–Rhys factor is a lower bound. By these energies so much of what the capture frees goes to phonons that it would hardly give light, so its peak and width are only for information. In our tests in GaN, this method's emission peaks were 0.15 to 0.9 eV too low.", "At a charge of +3, +2 and −2, where it isn't stable, the last carriers may be the band's own, which only so small a cell holds near the defect. The charge 0 is stable by only 0.03 eV, which is within this method's error, so it may not be stable at all. Only the nearest neighbours are listed, so longer bonds may be left out."], "on_the_method": {"known_error": "This sort of defect wasn't checked systematically, but donors' levels deeper than 0.1 eV were 0.4 eV from measured ones on average, and anion vacancies' 0.6 eV; formation energies were 0.5 eV off for Schottky and Frenkel pairs, nearly all in halides, and a like calculation of neutral oxygen vacancies was 0.8 eV off."}}, "run_times": {"this_property": ["Our DFT code, r²SCAN single point (12 atoms, 36 k-points): 12 s on 4 vCPUs (Intel Xeon).", "Our DFT code, HSE06 single point with band energies (12 atoms, 64 k-points, bands at 7 k-points): 3.3 min on 16 vCPUs (AMD EPYC).", "Our DFT code, r²SCAN single point with band energies (12 atoms, 80 k-points, bands at 4 k-points): 20 s on 4 vCPUs (Intel Xeon).", "Our DFT code, r²SCAN DFPT Γ-point phonons, permittivity and Born charges with their ground state (12 atoms, 90 k-points, 7×7×7 k-mesh for the density and further k-points of its own for the field's response): 2.1 min on 16 vCPUs (AMD EPYC).", "pydefect, finite-size charge corrections, 35 runs: 1 to 3 s each on 4 vCPUs, summing to 70 s.", "Its runs, timed or not, include those on the perfect crystal, and any on an element, but not those behind its hull of competing phases."]}}